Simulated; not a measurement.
{"formula": "Ga4SnSe7", "space_group": "Pc", "property": "an insulator's quasiparticle gap, as photoemission measures it", "method": {"name": "G₀W₀, starting from the crystal as relaxed in r²SCAN+rVV10", "program": "dft", "settings": {"start": "r²SCAN"}, "as_run": ["G₀W₀ from r²SCAN, by the DFT code, on the structure that r²SCAN+rVV10 relaxed in the DFT code, with the screening's full dependence on frequency and without spin–orbit coupling or phonons."], "by_quantity": ["band gap, least direct gap: G₀W₀ from r²SCAN"], "in_general": "One step of many-body perturbation theory corrects a starting functional's band edges for screened exchange and correlation. Excitons, phonons and spin–orbit coupling, which usually lower absorption edges, are left out. Started from r²SCAN it averaged 0.1 eV above 24 simple solids' measured gaps, and started from HSE06 0.3, scattering by 0.2. From r²SCAN, shallow filled d levels left gaps too narrow, by 1.4 eV in CuCl and 0.5 in ZnO, probably partly because our basis is incomplete. The DFT code calculates the quasiparticle levels. Our own scripts extrapolate them in plane waves and k-points, interpolate the corrections onto the crystal's denser bands, and for heavy atoms may estimate spin–orbit coupling from its effect in r²SCAN."}, "notes": ["G₀W₀ from r²SCAN, by the DFT code, on the structure that r²SCAN+rVV10 relaxed in the DFT code, with the screening's full dependence on frequency and without spin–orbit coupling or phonons."], "caution": "Some of these results are doubtful; see the notes after them.", "values": {"band_gap_by_G₀W₀_from_r²SCAN_in_eV": 3.0, "least_direct_gap_by_G₀W₀_from_r²SCAN_in_eV": 3.07, "excess_of_the_least_direct_gap_over_the_band_gap_by_G₀W₀_from_r²SCAN_in_eV": 0.08}, "structure": {"cell": {"a": 7.592, "b": 6.676, "c": 13.044, "beta": 106.78}, "sites": [["Ga", "2a", 0, 0.0614, 0], ["Ga", "2a", 0.2489, 0.4238, 0.5076], ["Ga", "2a", 0.3726, 0.2476, 0.2429], ["Ga", "2a", 0.5031, 0.073, 0.0028], ["Sn", "2a", 0.847, 0.3685, 0.1936], ["Se", "2a", 0.0909, 0.0583, 0.194], ["Se", "2a", 0.2115, 0.2444, 0.9232], ["Se", "2a", 0.3727, 0.413, 0.695], ["Se", "2a", 0.487, 0.2683, 0.4393], ["Se", "2a", 0.6096, 0.0537, 0.1965], ["Se", "2a", 0.7293, 0.2676, 0.9535], ["Se", "2a", 0.9539, 0.2745, 0.4344]], "relaxed_in": "r²SCAN+rVV10", "starting_structure": "a measured one from the Crystallography Open Database"}, "notes_on_the_results": {"notes": ["Band gap by G₀W₀: 3.00 eV, indirect, from the zone-boundary point k = (0.5, 0, 0) to Γ. The least direct gap is 3.07 eV, at Γ. Here k is in the reciprocal axes of the conventional cell.", "In r²SCAN without rVV10, G₀W₀'s two edge states lie 2.16 eV apart. With bare exact exchange in place of r²SCAN's exchange and correlation they would lie 7.9 eV apart, so screening takes back 4.9 eV. The quasiparticles' weights Z are 0.77 at the top and 0.80 at the bottom.", "Convergence: 12 k-points, with the screening and the empty bands cut off at 100 eV, give an unconverged 3.00 eV. Extrapolating the mesh, from 4 and 12 points, changes that by +0.01 eV. Extrapolating the basis, by runs with harder PAW files and cutoffs of up to 260 eV on a coarser mesh, and by a remainder that is fitted to higher cutoffs in small cells, changes it by −0.02 eV. An edge lies between the mesh's points, where the correction is interpolated. The numerical error is about ±0.06 eV, mostly from the basis.", "Spin–orbit coupling narrows r²SCAN's gap by 0.02 eV, and with its effect on each edge G₀W₀ would give about 2.99 eV."], "on_the_method": {"caveats": ["An edge lies between the mesh's points, where the correction is interpolated. The numerical error is about ±0.06 eV, mostly from the basis."], "uncertainty_of_the_calculation": {"band gap": "0.06 eV"}}}, "run_times": {"this_calculation": ["G₀W₀@r²SCAN quasiparticle energies with their ground state, 2 runs (24 atoms): 43 s (4 k-points, 1,615 bands, 100 eV screening cutoff) and 50 s (2 k-points, 1,764 bands, 105 eV screening cutoff) on 16 vCPUs.", "G₀W₀@r²SCAN quasiparticle energies with their ground state, 3 runs (24 atoms): from 1.7 min (12 k-points, 1,615 bands, 100 eV screening cutoff) to 5.7 min (2 k-points, 6,243 bands, 260 eV screening cutoff) on 60 vCPUs, summing to 10 min.", "G₀W₀@r²SCAN quasiparticle energies with their ground state (24 atoms, 2 k-points, 1,615 bands, 100 eV screening cutoff): 38 s on 4 vCPUs (AMD EPYC).", "r²SCAN+rVV10 single point with band energies (24 atoms, 18 k-points, bands at 5 k-points): 11 s on 16 vCPUs (AMD EPYC).", "r²SCAN+rVV10 single point with band energies (24 atoms, 18 k-points, bands at 1 k-point): 52 s on 4 vCPUs (Intel Xeon).", "r²SCAN single point (24 atoms, 18 k-points): 22 s on 4 vCPUs (AMD EPYC).", "r²SCAN single point (24 atoms, 72 k-points): 27 s on 16 vCPUs (AMD EPYC).", "r²SCAN single point with band energies, 2 runs (24 atoms, 18 k-points): 24 s (bands at 21 k-points) and 36 s (bands at 68 k-points) on 16 vCPUs (AMD EPYC).", "r²SCAN single point with band energies (24 atoms, 18 k-points, bands at 1 k-point): 20 s on 4 vCPUs (AMD EPYC).", "r²SCAN+SOC single point with band energies (24 atoms, 18 k-points, with a search for the band edges over many further k-points): 60 s on 16 vCPUs (AMD EPYC).", "Together these used 11 vCPU-hours."]}}